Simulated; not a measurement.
{"formula": "Ta2Se3S", "space_group": "P-1", "property": "band gap", "method": {"name": "HSE06, without phonons or spin–orbit coupling, but for the values that name the coupling", "program": "dft", "known_error": "In our tests HSE06 closed several narrow gaps, of up to 0.3 eV, and an optical one of 0.75 eV. A zero can also be false where the real crystal has a lower symmetry."}, "notes": ["The calculation keeps the crystal's symmetry, so it could miss a gap that needs orbitals or charges to order, or atoms to pair.", "The remaining notes are on the crystal's structure and ground state.", "The crystal's structure is within 0.1 Å of space group C2/m."], "values": {"band_gap_eV": 0.0, "band_gap_with_spin_orbit_eV": 0.0}, "structure": {"cell": {"a": 6.904, "b": 6.903, "c": 6.668, "alpha": 104.6, "beta": 90.25, "gamma": 120}, "sites": [["Ta", "2i", 0.2434, 0, 0], ["Ta", "2i", 0.2478, 0.4958, 1], ["Se", "2i", 0.1276, 0.7518, 0.26], ["Se", "2i", 0.3738, 0.2482, 0.7399], ["Se", "2i", 0.374, 0.75, 0.7447], ["S", "2i", 0.1229, 0.2442, 0.2334]], "relaxed_in": "r²SCAN+rVV10", "starting_structure": "a calculated one from the Open Quantum Materials Database"}, "ground_state": {"method": "r²SCAN+rVV10", "program": "dft", "energy_above_hull_meV_per_atom": 35, "band_gap_eV": 0.0, "band_gap_with_spin_orbit_eV": 0.0, "magnetic_order": "none"}, "notes_on_the_results": {"notes": ["When HSE06 is made self-consistent with spin–orbit coupling, there is still no gap."]}, "run_times": {"this_property": ["HSE06 single point with band energies (12 atoms, 4×4×4 k-mesh, bands at 9 k-points): 60 s on 16 vCPUs (Intel Xeon).", "HSE06 single point (12 atoms, 4×4×4 k-mesh): 50 s on 16 vCPUs (Intel Xeon).", "r²SCAN+SOC single point with band energies (12 atoms, 120 k-points, with a search for the band edges over many further k-points): 35 s on 16 vCPUs (AMD EPYC).", "HSE06+SOC single point with band energies (12 atoms, 4×4×4 k-mesh, bands at 4 k-points): 8.0 min on 32 vCPUs (Intel Xeon).", "r²SCAN single point (12 atoms, 48 k-points): 26 s on 4 vCPUs (Intel Xeon).", "r²SCAN single point (12 atoms, 336 k-points): 29 s on 16 vCPUs (Intel Xeon).", "r²SCAN single point with band energies (12 atoms, 180 k-points, bands at 489 k-points): 21 s on 16 vCPUs (AMD EPYC).", "Together these used 5.2 vCPU-hours."]}}